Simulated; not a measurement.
{"formula": "NaTlNpCl5", "space_group": "C2/c", "property": "band gap", "method": {"name": "HSE06, without phonons or spin–orbit coupling", "program": "dft", "known_error": "We have no test on such magnets, and in our tests on four magnetic dioxides of actinides HSE06 missed the measured gap by 0.3 eV on average."}, "notes": ["The least direct gap is taken within one spin.", "HSE06's band edges were sought on its k-mesh, at points where the ground state's bands lie at or near their edges, and where its own levels pointed to a narrower gap. So a place that symmetry doesn't fix is usually taken from those bands, and is only rough.", "Spin–orbit coupling, which is left out, splits a partly filled f shell, and may change this gap markedly.", "Coordinates of k are in the reciprocal axes of the conventional cell.", "The remaining notes are on the crystal's structure and ground state.", "A partly filled 5f shell has several states in r²SCAN, and a calculation can end in one that is up to 0.1 eV per atom above the lowest, with another gap and another ranking of the magnetic orders.", "The ground state's moments on neptunium are the spins alone, without the orbital moments that spin–orbit coupling brings. The real moments on neptunium, and their order, may be quite different, or they may vanish.", "r²SCAN puts the filled 5f levels of neptunium too high and the empty ones too low, so the real gap may be much wider than r²SCAN's, as it was by 1.5 to 2 eV in our tests of three dioxides.", "r²SCAN+rVV10 can choose the wrong magnetic order, or give one to a crystal that really has none."], "caution": "The crystal's structure or ground state is in some doubt; see the notes after the results.", "values": {"band_gap_eV": 3.58, "gap_type": "indirect", "valence_top_at": "Γ", "conduction_bottom_at": "near k = (0.27, 0.06, −0.18)", "least_direct_gap_eV": 3.61, "least_direct_gap_at": "near k = (0.27, 0.06, −0.18)", "band_gap_with_spin_orbit_eV": null}, "structure": {"cell": {"a": 8.56, "b": 12.49, "c": 9.682, "beta": 106.62}, "sites": [["Na", "4e", 0, 0.3287, 0.25], ["Tl", "4e", 0, 0.6345, 0.25], ["Np", "4a", 0, 0, 0], ["Cl", "4e", 0, 0.8937, 0.25], ["Cl", "8f", 0.1331, 0.1883, 0.1179], ["Cl", "8f", 0.1858, 0.4374, 0.4756]], "relaxed_in": "r²SCAN+rVV10", "starting_structure": "a calculated one from the Alexandria database"}, "ground_state": {"method": "r²SCAN+rVV10", "program": "dft", "energy_above_hull_meV_per_atom": 100, "band_gap_eV": 1.77, "band_gap_with_spin_orbit_eV": 1.59, "magnetic_order": "ferromagnetic", "kind_of_order_is_decided_in_this_method": false}, "notes_on_the_results": {"notes": ["At their nearest, the two edges' k-points lie 0.21 Å⁻¹ apart.", "Both edges belong to the majority spin.", "HSE06 with spin–orbit coupling isn't set up here for magnets. The change that the coupling makes in r²SCAN+rVV10 would leave a gap of 3.41 eV, but what it does to this partly filled shell there needn't hold in HSE06.", "The remaining notes are on the crystal's structure and ground state.", "The magnetic order is undecided, since the lowest states are too close to rank with confidence."]}, "run_times": {"this_property": ["HSE06 single point with band energies, 2 runs (16 atoms, 18 k-points, bands at 5 k-points, spin-polarised): 7.5 to 12 min each on 16 vCPUs (Intel Xeon).", "PBEsol+U single point, 2 runs (16 atoms, 9 k-points, spin-polarised): 22 s to 3.7 min each on 4 vCPUs (Intel Xeon).", "PBEsol+U search for the lowest filling of the orbitals (16 atoms, 9 k-points, spin-polarised, light settings): 2.0 min on 4 vCPUs (Intel Xeon).", "Together these used 5.6 vCPU-hours."]}}